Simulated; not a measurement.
{"formula": "Nb2Pd3", "space_group": "I4/mmm", "property": "Bader charges", "method": {"name": "r²SCAN, with Bader's analysis of the density", "program": "our DFT code", "known_error": "In our tests on over 100 crystals, our DFT code's and VASP's mean charges of an element differed by 0.01 e in the median, and by about 0.3 e at most, in perchlorates, where our DFT code's match a calculation with all the electrons."}, "notes": ["Sites are numbered by element in the order of the structure's list, and are given only where an element's atoms differ by 0.05 e or more.", "A Bader charge is not an oxidation state: in a salt it's usually smaller, and in an alloy it also counts how the atoms share the space.", "Our own script averages the atoms' charges, and gives any maximum of the density on a bond between two like atoms of a non-metal or metalloid to those atoms.", "Electrons between the atoms, as in an electride, count as an atom's unless the density has a maximum there."], "structure": {"cell": {"a": 2.817, "c": 20.025}, "sites": [["Nb", "4e", 0, 0, 0.3983], ["Pd", "2a", 0, 0, 0], ["Pd", "4e", 0, 0, 0.1992]], "relaxed_in": "r²SCAN", "starting_structure": "a calculated one from the Alexandria database"}, "values": {"mean_charges_e": {"Nb": 0.99, "Pd": -0.66}, "charges_of_unlike_sites_e": {"Pd1": -0.92, "Pd2": -0.53}, "mean_basin_volumes_Å3": {"Nb": 14.1, "Pd": 17.1}}, "ground_state": {"method": "r²SCAN", "program": "our DFT code", "energy_above_hull_meV_per_atom": 76, "magnetic_order": "none"}, "run_times": {"this_property": ["Our DFT code, r²SCAN single point with Bader charges (5 atoms, 1,323 k-points): 16 s on 4 vCPUs (AMD EPYC)."]}}